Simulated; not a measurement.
{"material": "amorphous Al₇₅Mg₂₅ oxynitride with 10% N", "family": "silicate glasses and oxynitrides", "design": {"base": "Al", "second": "Mg", "second_percent": 25, "third": null, "third_percent": 0, "fourth": null, "fourth_percent": 0, "nitrogen": 10}, "nominal_atomic_percent": {"Al": 32.47, "Mg": 10.82, "N": 5.67, "O": 51.03}, "method": "One cell of this glass, which learned potentials quenched from the melt and DFT then relaxed. One cell's values scatter about the glass's. Springs kept the hot anions from pairing. So fast a quench leaves more disorder than a real glass has, and the composition may really crystallise or unmix. VASP then calculated the cells in r²SCAN+rVV10 at one k-point, without spin. A cell counts as relaxed if no force is over 0.15 eV/Å. A learned potential proposes how the ions follow a strain or a field, and directions in which it slides are pinned. That can leave one cell's modulus a fifth too high. The moduli are Voigt's averages, an upper bound. Neighbours are counted within 1.32 times the cation's usual distance to its three nearest anions, and their means are over the cations. The mean bond length averages each kind of bond's median. The formation energy is from the elements' crystals and molecules, whose runs had their own cutoff and k-meshes, with no correction. The electrons' responses are plain r²SCAN's. The spectrum is of independent electrons on a finer mesh, with the empty bands raised by HSE06's shift. Tauc's line is fitted where α is 30,000 to 200,000 per cm, and no gap is given where it ends well below the cells' lowest transitions. The index is at 633 nm, from ε∞ in a finite field, with that spectrum's dispersion.", "check_against_measurements": {"summary": "Against measurements on dense films and bulk glasses of oxides and oxynitrides, this method's mean error, and its root-mean-square error in a change, were: density 1% low and 5% (45 cases); Young's modulus 18% low and 21% (29 cases); index 1% high and 3% (34 cases); dielectric constant κ 3% low and 37% (76 cases); Tauc gap 13% low and 23% (31 cases, and 1 with no value). Over amorphous materials of all sorts, they were 1% high and 2% for 50 bond lengths, and 1% high and 13% for 53 coordination numbers. No formation energy or thermal conductivity was compared.", "properties": {"density": {"bar": "met", "least_change_taken_as_resolved": "12%"}, "Young's modulus": {"bar": "missed, with an error in a change of 21% (23% among films), against a bar of 11% and 64% for predicting no change", "least_change_taken_as_resolved": "26%"}, "refractive index": {"bar": "missed, with an error in a change of 4.1% among films, against a bar of 3.5% and 19% for predicting no change", "least_change_taken_as_resolved": "7%"}, "dielectric constant κ": {"bar": "missed, with an error in a change of 37% (45% among films), against a bar of 15% and 90% for predicting no change", "least_change_taken_as_resolved": "45%"}, "Tauc gap": {"bar": "missed, with an error in a change of 23%, against a bar of 9% and 39% for predicting no change", "least_change_taken_as_resolved": "26%"}, "mean bond length": {"bar": "missed, with an error in a change of 2.7% among films, against a bar of 2% and 22% for predicting no change", "least_change_taken_as_resolved": "4%"}, "mean coordination number": {"bar": "missed, with an error in a change of 13% (15% among films), against a bar of 10% and 69% for predicting no change", "least_change_taken_as_resolved": "17%"}}}, "atoms_in_the_cell": {"Al": 32, "Mg": 11, "N": 6, "O": 50}, "density_g_per_cm3": 3.029, "youngs_modulus_gpa": 143.009, "mean_coordination": 4.488, "mean_bond_length_angstrom": 1.874, "formation_energy_ev_per_atom": -2.935, "static_dielectric_constant": 9.176, "refractive_index": 1.711, "tauc_gap_ev": 4.723, "bulk_modulus_gpa": 112.23, "shear_modulus_gpa": 55.532, "electronic_dielectric_constant": 2.871, "hse06_gap_between_levels_at_gamma_ev": 4.483, "failures": [], "structure_from_the_learned_potential": {"cubic_cell_side_angstrom": 10.358, "positions_angstrom": {"Al": [[4.077, 3.354, 2.487], [1.62, 4.298, 0.518], [3.378, 6.515, 1.849], [0.435, 1.874, 5.711], [6.078, 2.674, 5.492], [10.206, 8.436, 0.957], [8.151, 6.008, 2.029], [0.426, 4.98, 5.917], [5.655, 0.033, 6.519], [6.544, 2.219, 2.692], [8.178, 0.59, 4.71], [6.384, 7.58, 5.413], [1.137, 3.273, 3.478], [10.097, 0.649, 2.493], [5.288, 0.04, 2.222], [1.324, 7.249, 5.006], [2.767, 5.195, 7.916], [0.629, 5.813, 2.58], [3.436, 1.435, 4.558], [9.246, 8.351, 3.721], [9.504, 3.419, 0.736], [2.632, 7.723, 9.672], [5.804, 6.802, 0.038], [3.627, 2.789, 9.843], [6.548, 1.821, 8.614], [8.146, 0.581, 0.367], [6.619, 3.94, 0.137], [4.107, 8.482, 4.229], [1.143, 2.94, 8.383], [1.523, 9.789, 5.399], [7.849, 8.881, 9.153], [8.647, 6.794, 6.589]], "Mg": [[8.915, 3.589, 8.134], [4.917, 9.708, 9.608], [3.803, 7.674, 7.128], [0.509, 7.915, 8.03], [3.737, 5.181, 4.821], [8.469, 3.973, 4.709], [5.925, 5.01, 7.485], [2.55, 9.658, 2.154], [5.927, 5.429, 3.284], [9.216, 0.205, 7.357], [2.527, 0.219, 7.89]], "N": [[1.421, 5.603, 4.31], [0.376, 4.057, 2.043], [0.247, 3.784, 9.677], [7.459, 2.225, 4.26], [9.652, 7.158, 2.265], [7.814, 0.376, 8.933]], "O": [[4.866, 1.365, 5.614], [0.687, 9.768, 1.739], [8.861, 8.009, 7.987], [6.653, 3.038, 7.162], [8.699, 9.163, 0.388], [2.952, 10.144, 4.063], [1.824, 5.997, 1.202], [2.965, 3.051, 1.119], [0.203, 6.792, 6.352], [4.021, 7.075, 0.277], [0.948, 9.609, 7.159], [5.237, 0.595, 8.12], [2.886, 3.063, 3.92], [5.068, 6.872, 4.459], [6.266, 8.252, 9.538], [6.757, 0.84, 1.52], [7.862, 5.377, 3.625], [6.881, 6.508, 6.722], [9.288, 1.645, 1.24], [9.029, 4.91, 6.552], [5.191, 8.747, 6.153], [2.093, 1.177, 5.903], [3.398, 8.975, 8.671], [2.491, 1.878, 8.838], [5.91, 3.625, 1.834], [2.953, 4.396, 9.436], [1.566, 4.209, 7.088], [9.76, 0.524, 5.484], [4.78, 1.667, 2.977], [0.961, 8.145, 10.005], [7.346, 0.088, 6.153], [6.079, 5.319, 9.486], [3.081, 7.884, 2.843], [5.374, 4.059, 4.736], [6.526, 6.608, 1.618], [2.711, 8.173, 5.571], [5.531, 9.346, 3.549], [8.756, 10.025, 3.262], [10.222, 2.144, 7.422], [4.101, 5.577, 6.88], [7.787, 2.899, 9.592], [4.016, 5.146, 2.686], [0.501, 8.668, 4.395], [2.217, 6.793, 8.233], [5.345, 2.684, 9.729], [4.114, 10.055, 1.005], [8.166, 7.831, 5.039], [0.764, 1.541, 3.538], [0.07, 3.445, 4.971], [8.193, 4.61, 0.943]]}}, "structure_relaxed_by_dft": {"cubic_cell_side_angstrom": 10.337, "positions_angstrom": {"Al": [[4.071, 3.349, 2.488], [1.607, 4.284, 0.52], [3.372, 6.504, 1.844], [0.441, 1.878, 5.706], [6.07, 2.664, 5.473], [10.188, 8.423, 0.943], [8.136, 6.0, 2.026], [0.428, 4.966, 5.906], [5.654, 0.033, 6.51], [6.537, 2.224, 2.687], [8.175, 0.58, 4.699], [6.37, 7.564, 5.404], [1.131, 3.277, 3.474], [10.084, 0.657, 2.479], [5.277, 0.044, 2.213], [1.33, 7.231, 5.002], [2.765, 5.174, 7.903], [0.631, 5.805, 2.57], [3.431, 1.433, 4.547], [9.224, 8.332, 3.703], [9.477, 3.416, 0.732], [2.633, 7.712, 9.647], [5.79, 6.799, 0.042], [3.614, 2.767, 9.834], [6.535, 1.825, 8.596], [8.126, 0.589, 0.358], [6.599, 3.933, 0.135], [4.088, 8.467, 4.223], [1.138, 2.927, 8.37], [1.483, 9.786, 5.386], [7.833, 8.866, 9.128], [8.628, 6.779, 6.581]], "Mg": [[8.919, 3.601, 8.147], [4.913, 9.7, 9.587], [3.803, 7.648, 7.114], [0.511, 7.89, 8.012], [3.737, 5.157, 4.81], [8.447, 3.97, 4.721], [5.916, 4.996, 7.481], [2.541, 9.644, 2.157], [5.916, 5.42, 3.277], [9.205, 0.209, 7.346], [2.523, 0.212, 7.87]], "N": [[1.412, 5.582, 4.299], [0.361, 4.052, 2.041], [0.236, 3.789, 9.653], [7.46, 2.217, 4.253], [9.635, 7.147, 2.251], [7.785, 0.379, 8.906]], "O": [[4.863, 1.355, 5.599], [0.689, 9.757, 1.722], [8.845, 7.974, 7.98], [6.63, 3.035, 7.143], [8.683, 9.148, 0.377], [2.937, 10.124, 4.062], [1.825, 5.98, 1.198], [2.952, 3.041, 1.128], [0.204, 6.772, 6.343], [4.013, 7.062, 0.274], [0.944, 9.588, 7.149], [5.221, 0.605, 8.102], [2.88, 3.061, 3.923], [5.051, 6.853, 4.456], [6.25, 8.239, 9.51], [6.743, 0.842, 1.518], [7.851, 5.364, 3.619], [6.863, 6.49, 6.71], [9.272, 1.647, 1.232], [9.012, 4.9, 6.549], [5.182, 8.73, 6.144], [2.096, 1.189, 5.9], [3.404, 8.956, 8.645], [2.472, 1.856, 8.836], [5.893, 3.625, 1.825], [2.945, 4.372, 9.419], [1.567, 4.188, 7.074], [9.768, 0.508, 5.467], [4.766, 1.662, 2.975], [0.964, 8.125, 9.978], [7.343, 0.088, 6.14], [6.059, 5.316, 9.472], [3.062, 7.868, 2.838], [5.367, 4.033, 4.691], [6.512, 6.604, 1.62], [2.712, 8.155, 5.564], [5.512, 9.32, 3.535], [8.745, 10.008, 3.248], [10.189, 2.14, 7.408], [4.098, 5.548, 6.859], [7.771, 2.896, 9.575], [4.009, 5.138, 2.68], [0.496, 8.637, 4.383], [2.224, 6.774, 8.214], [5.332, 2.68, 9.714], [4.096, 10.046, 0.997], [8.15, 7.813, 5.027], [0.768, 1.544, 3.533], [0.064, 3.438, 4.966], [8.172, 4.614, 0.929]]}}, "run_times": ["melt and quench on the learned potential PET-MAD-S 1.6 (with VASP's single points, to correct its pressure), 6 runs (95 to 99 atoms): 6,005 to 6,644 s each on 4 vCPUs (AMD EPYC).", "r²SCAN+rVV10 relaxation in VASP, 6 runs (95 to 99 atoms): 159 to 301 s each on 16 vCPUs (AMD EPYC, Intel Xeon).", "r²SCAN response to a field in VASP, 4 runs (95 to 99 atoms): 329 to 717 s each on 16 vCPUs (AMD EPYC, Intel Xeon).", "r²SCAN+rVV10 force constants in VASP, 4 runs (95 to 99 atoms): 362 to 778 s each on 16 vCPUs (AMD EPYC).", "r²SCAN+rVV10 elastic constants in VASP, 6 runs (95 to 99 atoms): 520 to 1,151 s each on 16 vCPUs (AMD EPYC, Intel Xeon).", "HSE06 levels in VASP, 4 runs (95 to 99 atoms): 70 to 164 s each on 16 vCPUs (AMD EPYC, Intel Xeon).", "r²SCAN optical spectrum in VASP, 4 runs (95 to 99 atoms): 358 to 478 s each on 16 vCPUs (AMD EPYC, Intel Xeon)."]}